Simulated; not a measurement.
{"formula": "GaAs", "space_group": "F-43m", "property": "the band gap in LAK, TASK, mTASK or HLE17, semilocal stand-ins for a hybrid", "method": {"name": "a meta-GGA made for gaps, starting from the crystal as relaxed in r²SCAN", "program": "VASP 6.6.1", "settings": {"functional": "TASK"}, "run_in": "TASK", "in_general": "Each meta-GGA is self-consistent on the ground state's structure and magnetic order, without spin–orbit coupling. In our tests against measured gaps, mean errors for s–p semiconductors and wide-gap insulators were: TASK +0.1 and −0.5 eV, mTASK +0.4 and +0.5, LAK −0.2 and −2.4, HLE17 −0.3 and −1.7, and r²SCAN −0.6 and −2.5. All were low for oxides with empty d shells, and TASK averaged −0.7 in oxides and fluorides. VASP gives the levels, and our own scripts find the band edges. Any check in GPAW calls Libxc through a wrapper of our own for LAK and HLE17, and makes some of its PAW files afresh."}, "values": {"band_gap_in_TASK_in_eV": 1.54, "excess_of_the_least_direct_gap_over_the_band_gap_in_TASK_in_eV": 0}, "structure": {"cell": {"a": 5.666}, "sites": [["Ga", "4a", 0, 0, 0], ["As", "4c", 0.25, 0.25, 0.25]], "relaxed_in": "r²SCAN", "starting_structure": "a measured one from the Crystallography Open Database"}, "notes_on_the_results": {"notes": ["Band gap in TASK, by VASP, on the structure that r²SCAN gave: 1.54 eV, direct, at Γ.", "Band gap in r²SCAN itself, by our DFT code in the ground state: 0.96 eV, direct, at Γ."]}, "run_times": {"this_calculation": ["VASP, TASK ground state and band-edge search (2 atoms, 7×7×7 k-mesh): 30 s on 16 vCPUs (AMD EPYC)."]}}